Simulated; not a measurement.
{"formula": "Ni2AuSe4", "space_group": "P-1", "property": "magnetic ground state among collinear orders", "method": {"name": "r²SCAN", "program": "dft", "known_error": "On metals of V to Ni other than oxides and halides in our tests, it told rightly whether a magnet has a net moment or is an antiferromagnet in 82 of 96, made strong magnets' net moments 14% too large on average, and gave moments to 13 of 22 that have no magnetic order. Its competing phases and elements may have used any of our builds. Put on one zero, their energies agreed within 0.13 meV per atom in nine of ten, but about one magnetic run in fifty ended in another state."}, "notes": ["The values leave out spin–orbit coupling."], "structure": {"cell": {"a": 3.838, "b": 6.381, "c": 6.491, "alpha": 79.15, "beta": 78.64, "gamma": 84.69}, "sites": [["Ni", "2i", 0.3514, 0.4624, 0.2878], ["Au", "1a", 0, 0, 0], ["Se", "2i", 0.1745, 0.6833, 0.5367], ["Se", "2i", 0.4599, 0.2604, 1.0095]], "relaxed_in": "r²SCAN", "starting_structure": "a calculated one from the Alexandria database"}, "values": {"magnetic_order": "none", "kind_of_order_is_decided_in_this_method": true, "net_moment_μB_per_formula_unit": 0.0}, "ground_state": {"method": "r²SCAN", "program": "dft", "energy_above_hull_meV_per_atom": 85}, "notes_on_the_results": {"notes": ["No lower state came from starting with parallel or opposed spins."]}}